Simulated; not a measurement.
{"formula": "C4H4N2OS", "space_group": "P2_1/c", "property": "electric field gradients and quadrupole couplings", "method": {"name": "r²SCAN+rVV10", "program": "dft", "known_error": "In our tests on 74 crystals, 83 quadrupole couplings of various elements lay typically 10% from the measured ones, and within 25% four times in five, though small ones can be far off."}, "notes": ["The gradients are for atoms at rest. Vzz is the tensor's principal value of largest size. A coupling is the size of eQVzz/h, for the isotope's tabulated quadrupole moment Q (Stone, IAEA, INDC(NDS)-0833, 2021). A site's number counts its element's sites in the structure's order.", "Our tests had no ²H, and no ¹⁴N in a molecule. Where water or a CH₃, NH₃ or NH₄ group turns, a measured coupling is an average, and can be far smaller.", "The remaining notes are on the crystal's structure and ground state.", "In a crystal of molecules, the gap in r²SCAN+rVV10 was typically 35 to 45% narrower than by G₀W₀ in our tests."], "caution": "Some of these results are doubtful; see the notes after them.", "values": {"sites": {"C1": {"Vzz_1e21_V_per_m2": 2.22, "asymmetry": 0.6}, "C2": {"Vzz_1e21_V_per_m2": -3.71, "asymmetry": 0.87}, "C3": {"Vzz_1e21_V_per_m2": 1.45, "asymmetry": 0.81}, "C4": {"Vzz_1e21_V_per_m2": 3.19, "asymmetry": 0.99}, "H1": {"Vzz_1e21_V_per_m2": 2.77, "asymmetry": 0.07, "isotope": "2H", "quadrupole_coupling_size_MHz": 0.192, "highest_NQR_line_MHz": 0.147}, "H2": {"Vzz_1e21_V_per_m2": 2.55, "asymmetry": 0.2, "isotope": "2H", "quadrupole_coupling_size_MHz": 0.177, "highest_NQR_line_MHz": 0.141}, "H3": {"Vzz_1e21_V_per_m2": 2.63, "asymmetry": 0.2, "isotope": "2H", "quadrupole_coupling_size_MHz": 0.182, "highest_NQR_line_MHz": 0.146}, "H4": {"Vzz_1e21_V_per_m2": 2.76, "asymmetry": 0.08, "isotope": "2H", "quadrupole_coupling_size_MHz": 0.191, "highest_NQR_line_MHz": 0.147}, "O": {"Vzz_1e21_V_per_m2": -12.4, "asymmetry": 0.74, "isotope": "17O", "quadrupole_coupling_size_MHz": 7.69, "highest_NQR_line_MHz": 2.13}, "N1": {"Vzz_1e21_V_per_m2": -5.14, "asymmetry": 0.54, "Vzz_axis": "at 89° to the line to its nearest atom, an H", "isotope": "14N", "quadrupole_coupling_size_MHz": 2.54, "highest_NQR_line_MHz": 2.25}, "N2": {"Vzz_1e21_V_per_m2": -5.2, "asymmetry": 0.72, "Vzz_axis": "at 87° to the line to its nearest atom, an H", "isotope": "14N", "quadrupole_coupling_size_MHz": 2.57, "highest_NQR_line_MHz": 2.39}, "S": {"Vzz_1e21_V_per_m2": 18.7, "asymmetry": 0.89, "isotope": "33S", "quadrupole_coupling_size_MHz": 31.3, "highest_NQR_line_MHz": 17.6}}}, "structure": {"cell": {"a": 4.47, "b": 12.323, "c": 9.186, "beta": 88.85}, "sites": [["C", "4e", 0.0645, 0.1589, 0.467], ["C", "4e", 0.0813, 0.6753, 0.6453], ["C", "4e", 0.2755, 0.7268, 0.7342], ["C", "4e", 0.3007, 0.6587, 0.2263], ["H", "4e", 0.046, 0.5884, 0.6475], ["H", "4e", 0.1644, 0.5267, 0.1039], ["H", "4e", 0.2328, 0.1907, 0.0174], ["H", "4e", 0.4087, 0.6815, 0.8102], ["O", "4e", 0.2175, 0.1089, 0.5546], ["N", "4e", 0.0865, 0.2311, 0.9503], ["N", "4e", 0.1392, 0.6093, 0.1198], ["S", "4e", 0.5027, 0.5808, 0.3381]], "relaxed_in": "r²SCAN+rVV10", "starting_structure": "a measured one from the Crystallography Open Database"}, "ground_state": {"method": "r²SCAN+rVV10", "program": "dft", "energy_above_hull_meV_per_atom": 133, "magnetic_order": "none"}, "notes_on_the_results": {"notes": ["By Löwdin's projections, N1's p orbital along the axis of Vzz holds 1.51 electrons, and the two across it 1.25 each on average; N2's p orbital along the axis of Vzz holds 1.51 electrons, and the two across it 1.25 each on average. These counts move charge from anions to cations, so they compare only between sites with like neighbours, and to about 0.03 electron. In our tests such counts followed large changes of a gradient, but not always those of about 10%.", "Where the asymmetry is near 1, Vzz's sign and axis say little.", "The remaining notes are on the crystal's structure and ground state.", "Its cell's c ends 7% shorter than in the measured structure from which it began. The calculation leaves out thermal and zero-point expansion."]}, "run_times": {"this_property": ["r²SCAN+rVV10 single point with electric field gradients (48 atoms, 72 k-points): 8 s on 16 vCPUs (AMD EPYC).", "r²SCAN+rVV10 single point (48 atoms, 72 k-points): 30 s on 16 vCPUs (Intel Xeon).", "Together these used 10 vCPU-minutes."]}}